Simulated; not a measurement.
{"reaction": "SeH(SiMe3) → Se + SiHMe3", "what": "Reductive elimination of H–SiMe3 from hydrido(trimethylsilyl)selenium, in the gas", "ligands": {"SiMe3": "trimethylsilyl"}, "about": "Each species is calculated as one uncharged molecule in vacuum, in its lowest form found, whatever its form in a real solid, liquid or vapour. Molecules are chosen to fill series, and some have never been made.", "series": ["Reductive elimination of H–SiMe3 from MH(SiMe3), in the gas", "Reductive elimination of H–X from SeHX, in the gas"], "method": {"program": "The DFT code, in Gaussian basis sets, with all electrons and scalar relativity (X2C).", "structures": "Shapes, conformers and spins were searched with the learned potential OrbMol-v2. The lowest few of each spin were then relaxed in PBE0-D3(BJ), which also gave the harmonic vibrations. That used x2c-TZVPPall on C and H, and the energies' basis on other atoms.", "energies": "Single points on those structures, each with a search for lower electronic states, in x2c-TZVPPall (quadruple zeta from K on) with added diffuse functions, and with no counterpoise correction. Open shells are unrestricted, and so is a singlet where that lowers it. Each species has the spin that is lowest in ωB97M-V, which is the main method. ωB97M(2) is a double hybrid.", "CCSD(T)": "On restricted Hartree–Fock orbitals, in x2c-TZVPPall, plus MP2's change on going to x2c-QZVPPall with added diffuse functions. Hf to Hg instead have cc-pwCVTZ-PP and cc-pwCVQZ-PP, with core potentials. The valence is correlated, with any shells just under it, and the rest is frozen. It isn't extrapolated to a complete basis.", "thermal_terms": "An ideal gas at 1 bar, of rigid rotors with PBE0-D3(BJ)'s unscaled harmonic vibrations. The entropy of modes under about 100 cm⁻¹ is damped by Grimme's formula. Only one conformer counts, so entropies and free energies of floppy molecules are rough. All the methods share these terms, and the spin–orbit shift.", "charges_and_bond_orders": "Intrinsic charges and spin populations come from the DFT code's own form of intrinsic atomic orbitals, and bond orders are Wiberg–Mayer indices in similar orbitals.", "spin_orbit_coupling": "Only degenerate radicals' first-order lowering is counted, from their PBE0 orbitals, or for a free atom from the DFT code's built-in PBE atom."}, "check_against_measurements": "This reaction counts as unchecked, as the check had too few cases like it. On 16 measured enthalpies of reductive elimination (of H2, CH4, SiH4 or a halogen, mostly from groups 13 and 14), ωB97M-V is off by a mean of 11 kJ/mol (3.7%), and passes the marks that were set beforehand.", "check_of_the_search": "Of 139 random reactions that were searched again, with 2.5 times the effort and other random starts, 0 of 263 species and 2 of 32 saddles came out over 4 kJ/mol lower. The largest fall in a barrier was 41 kJ/mol (13%). The reaction enthalpies moved by a mean of 0.1 kJ/mol (0.04%). That leaves out 1 whose repeat hadn't ended.", "products_less_reactants": {"enthalpy_at_298_K_kJ_per_mol": {"ωB97M-V": 258.8, "PBE0-D3(BJ)": 274.9, "r²SCAN-D4": 274.0, "ωB97M(2)": 267.9, "CCSD(T)": 262.1}, "agreement": "The 5 values agree on its sign. They span 16 kJ/mol, or 6% of ωB97M-V's.", "its_parts_kJ_per_mol": {"ωB97M-V electronic energy": 271.5, "spin–orbit shift": -12.1, "PBE0-D3(BJ) zero-point energy": -1.0, "heating to 298 K": 0.4}, "PBE0-D3(BJ)_entropy_at_298_K_J_per_mol_K": 110, "ωB97M-V_Gibbs_energy_at_1_bar_kJ_per_mol": {"298 K": 226, "500 K": 204, "700 K": 182}, "D3(BJ)_dispersion's_part_of_PBE0's_value_kJ_per_mol": 10.5}, "barrier": {"path": "One step, in the reactant's spin, in which a hydrogen moves from the centre to the ligand, which leaves. No other mechanism was searched, and one may be faster. No saddle in the product's spin was searched, nor the crossing to it, so the real rate may be higher or lower by powers of ten.", "no_result": "The learned potential OrbMol-v2 found a saddle point, but neither PBE0-D3(BJ) nor ωB97M-V gave one from it that joins these reactants and products. That doesn't show that there is none."}, "species": [{"species": "SeH(SiMe3)", "name": "hydrido(trimethylsilyl)selenium", "formula": "C3H10SeSi", "spin": "singlet", "starts_relaxed": {"by the learned potential": 24, "by DFT, until clearly higher": 1}, "in_PBE0-D3(BJ)": {"bonds_to_the_centre": [{"ligand": "H", "count": 1, "distances_Å": {"Se–H": 1.466}, "bond_order": 0.98, "relaxed_force_constant_N_per_m": 345, "ligand's_intrinsic_charge_e": 0.07}, {"ligand": "SiMe3", "count": 1, "distances_Å": {"Se–Si": 2.299}, "bond_order": 0.93, "relaxed_force_constant_N_per_m": 186, "ligand's_intrinsic_charge_e": 0.24}], "angles_degrees": {"H–Se–Si": [93]}, "centre's_charge_e": {"intrinsic": -0.31, "Bader": -0.56}, "dipole_moment_D": 1.89, "highest_filled_level_eV": -6.64, "orbital_gap_eV": 6.22, "zero_point_energy_kJ_per_mol": 312.6, "entropy_at_298_K_J_per_mol_K": 398, "strongest_harmonic_infrared_bands_[cm⁻¹,km/mol]": [[371, 26], [632, 22], [863, 309], [1273, 82], [3128, 22]], "atoms_Å": "Se 0.000 0.000 0.000; H -1.364 0.241 0.481; C -1.758 -2.422 -1.656; Si -0.726 -0.901 -1.987; C -1.726 0.361 -2.935; C 0.844 -1.338 -2.900; H -2.647 -2.174 -1.074; H -1.187 -3.166 -1.098; H -2.086 -2.874 -2.597; H -2.615 0.658 -2.375; H -1.136 1.258 -3.131; H -2.054 -0.053 -3.893; H 1.439 -2.060 -2.338; H 0.603 -1.781 -3.870; H 1.457 -0.453 -3.077"}}, {"species": "Se", "name": "selenium atom", "formula": "Se", "spin": "triplet", "⟨S²⟩_in_ωB97M-V": 2.003, "spins_tried": ["singlet", "triplet"], "electronic_energies_of_other_low_spins_over_this_one_kJ_per_mol": {"broken-symmetry singlet (a mixture of spins, with ⟨S²⟩ = 1.01 in ωB97M-V)": {"ωB97M-V": 37.3, "PBE0-D3(BJ)": 37.9, "r²SCAN-D4": 34.9, "ωB97M(2)": 42.4}}, "in_PBE0-D3(BJ)": {"centre's_intrinsic_spin_population": 2.0, "dipole_moment_D": 0.0, "highest_filled_level_eV": -6.86, "orbital_gap_eV": 2.66, "zero_point_energy_kJ_per_mol": 0.0, "entropy_at_298_K_J_per_mol_K": 177, "atoms_Å": "Se 0.000 0.000 0.000"}}, {"species": "SiHMe3", "name": "trimethylsilane", "formula": "C3H10Si", "smiles": "C[SiH](C)C", "spin": "singlet"}], "run_times": ["search over shapes, conformers and spins, with the learned potential OrbMol-v2, 2 runs (14 to 15 atoms): 14 to 64 s each on 4 vCPUs (AMD EPYC, Intel Xeon).", "PBE0-D3(BJ) relaxations and vibrations, in the DFT code (15 atoms): 103 s on 8 vCPUs (AMD EPYC).", "single points in four functionals, with PBE0's charges and bond orders, in the DFT code (15 atoms): 61 s on 8 vCPUs (AMD EPYC).", "PBE0-D3(BJ) relaxations and vibrations, in the DFT code, 2 runs (1 to 14 atoms): 22 s each on 4 vCPUs (AMD EPYC).", "single points in four functionals, with PBE0's charges and bond orders, in the DFT code, 3 runs (1 to 14 atoms): 11 to 44 s each on 4 vCPUs (AMD EPYC).", "CCSD(T) in a triple-zeta basis, and MP2 in a quadruple-zeta one, in the DFT code, 2 runs (14 to 15 atoms): 29 to 60 s each on 16 vCPUs (AMD EPYC, Intel Xeon).", "CCSD(T) in a triple-zeta basis, and MP2 in a quadruple-zeta one, in the DFT code (1 atoms): 7 s on 4 vCPUs (AMD EPYC).", "search for the saddle point, with the learned potential OrbMol-v2 (15 atoms): 187 s on 4 vCPUs (Intel Xeon).", "PBE0-D3(BJ) saddle search and vibrations, in the DFT code (15 atoms): 621 s on 8 vCPUs (AMD EPYC).", "ωB97M-V saddle search, relaxations and vibrations, in the DFT code (15 atoms): 977 s on 8 vCPUs (AMD EPYC)."]}